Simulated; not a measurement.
{"series": "Knocking atoms off bare Al(100), along the normal", "what_changes": "the kicked atoms", "about": "These values are gathered from the members' own records, and the series may have further members that aren't given here. A pair of members is compared in the methods that have both. The methods disagree on it if two put it in opposite orders, each by more than any stated margin, and it's otherwise too close to tell if one is within that margin. Signs are counted likewise. A percentage is null where the mean size is within the margin. Agreement between methods doesn't show that they're right.", "quantities": [{"quantity": "the least kick that takes it off, in eV", "methods_and_checks": ["Molecular dynamics in r²SCAN in VASP, on few k-points, with each threshold found to within 3%. Where surfaces are compared, each has one site, chosen for its few bonds to the host, and beside a foreign atom if any is. It needn't be the easiest site. A group's atoms all get the same velocity, and the threshold for a recoil of just one of them could be quite different. A sample was searched again in other functionals. Three thresholds in r²SCAN were checked against electron-beam damage. A threshold's largest part is the energy to free an atom, which was checked by 24 elements' cohesive energies, without zero-point or spin–orbit terms. In r²SCAN those are a mean of 0.36 eV (6%) off, and the differences between elements 0.51 eV (25%), of which 94% have the right sign. The three thresholds meet the marks that were set beforehand, but those differences miss theirs, of 20%, so a comparison between elemental solids is rough."], "members": [{"member": "Al from atom 48, with 12 bonds to Al", "note": "It probably has to squeeze past another atom. Its own record lists doubts.", "r²SCAN": 11.8}, {"member": "Al from atom 64, with 8 bonds to Al", "r²SCAN": 4.33}]}, {"quantity": "the frozen removal energy, in eV", "methods_and_checks": ["In VASP, on few k-points. The energy to take the kicked atoms far away with every atom frozen, theirs and the slab's, as single points on the r²SCAN structure. The slab and the free atoms are each neutral, and each the lowest that a few starting spins led to. The other methods start from r²SCAN's electronic states, and only rVV10 has long-range dispersion. Nothing relaxes, so it's more than a desorption energy. It can't be measured."], "members": [{"member": "Al from atom 48, with 12 bonds to Al", "note": "Its own record lists doubts.", "r²SCAN": 4.86, "r²SCAN+rVV10": 5.04, "PBEsol": 5.0, "RPBE": 4.17}, {"member": "Al from atom 64, with 8 bonds to Al", "r²SCAN": 4.2, "r²SCAN+rVV10": 4.36, "PBEsol": 4.42, "RPBE": 3.66}], "agreement": {"margin": 0.1, "all methods": {"on_each_member's_sign": {"agree": 2, "disagree": 0}, "on_each_pair's_order": {"agree": 1, "disagree": 0}}, "r²SCAN+rVV10 against r²SCAN": {"on_each_member's_sign": {"agree": 2, "disagree": 0}, "on_each_pair's_order": {"agree": 1, "disagree": 0}, "mean_difference": 0.17, "mean_absolute_difference_as_percent_of_the_mean_size": 3.8, "mean_absolute_difference_in_changes_between_members_as_percent_of_their_mean_size": 3.0}, "PBEsol against r²SCAN": {"on_each_member's_sign": {"agree": 2, "disagree": 0}, "on_each_pair's_order": {"agree": 1, "disagree": 0}, "mean_difference": 0.18, "mean_absolute_difference_as_percent_of_the_mean_size": 4.0, "mean_absolute_difference_in_changes_between_members_as_percent_of_their_mean_size": 12.1}, "RPBE against r²SCAN": {"on_each_member's_sign": {"agree": 2, "disagree": 0}, "on_each_pair's_order": {"agree": 1, "disagree": 0}, "mean_difference": -0.615, "mean_absolute_difference_as_percent_of_the_mean_size": 13.6, "mean_absolute_difference_in_changes_between_members_as_percent_of_their_mean_size": 22.7}}}]}